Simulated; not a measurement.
{"formula": "Ca3Ti2O7", "space_group": "Cmcm", "property": "infrared spectrum", "method": {"name": "r²SCAN, from the harmonic vibrations at Γ and the Born charges", "program": "dft", "known_error": "In our tests of r²SCAN on 200 measured infrared and Raman lines of 41 crystals, half of the frequencies were within 1.6% and nine in ten within 7%, soft ones worst, but no intensity was compared with a measurement."}, "notes": ["By symmetry, the optical modes are 10Ag + 12B1g + 7B2g + 7B3g, seen in Raman spectra alone; 8B1u + 11B2u + 9B3u, seen in infrared spectra alone; and 5Au, seen in neither.", "Only a few kinds of bond are examined in naming a mode's motion, so it may also stretch others.", "The lines are at their harmonic, transverse frequencies, and a negative one is imaginary. Stability away from Γ wasn't calculated. Intensities are areas, averaged over directions and for a mole of the formula as it's written. A relative one has the largest as 100, and is null where symmetry forbids the line. Brackets give the direction of the field that is absorbed. Only the main shares of the kinetic energy are given.", "The remaining notes are on the crystal's structure and ground state.", "The gap in r²SCAN is typically 20 to 30% too narrow, by our tests."], "caution": "Some of these results are doubtful; see the notes after them.", "values": {"infrared_active_lines": 28, "strongest_line_cm-1": null, "as_calculated_for_the_unstable_structure": {"strongest_line_cm-1": 147, "its_intensity_km_per_mol": 4230, "total_intensity_km_per_mol": 19644, "highest_polar_longitudinal_frequency_cm-1": 828, "lines": [{"frequency_cm-1": -102, "symmetry": "B1u (∥ c)", "relative_intensity": 5, "raman_active": false, "kinetic_energy": "O 66%, Ca 34%"}, {"frequency_cm-1": -85, "symmetry": "B2g", "relative_intensity": null, "raman_active": true, "kinetic_energy": "O 65%, Ca 31%"}, {"frequency_cm-1": -41, "symmetry": "B1u (∥ c)", "relative_intensity": 74, "raman_active": false, "kinetic_energy": "O 67%, Ca 29%"}, {"frequency_cm-1": 13, "symmetry": "B3g", "relative_intensity": null, "raman_active": true, "kinetic_energy": "O 69%, Ca 30%"}, {"frequency_cm-1": 58, "symmetry": "Au", "relative_intensity": null, "raman_active": false, "kinetic_energy": "Ca 50%, O 50%"}, {"frequency_cm-1": 110, "symmetry": "B1g", "relative_intensity": null, "raman_active": true, "kinetic_energy": "Ti 55%, Ca 25%, O 19%"}, {"frequency_cm-1": 111, "symmetry": "B2g", "relative_intensity": null, "raman_active": true, "kinetic_energy": "Ti 39%, O 39%, Ca 22%"}, {"frequency_cm-1": 111, "symmetry": "B3g", "relative_intensity": null, "raman_active": true, "kinetic_energy": "Ca 85%"}, {"frequency_cm-1": 140, "symmetry": "B1g", "relative_intensity": null, "raman_active": true, "kinetic_energy": "Ca 59%, O 21%, Ti 20%"}, {"frequency_cm-1": 147, "symmetry": "B2u (∥ b)", "relative_intensity": 100, "raman_active": false, "kinetic_energy": "Ti 48%, O 39%", "motion": "stretches Ti–O"}, {"frequency_cm-1": 159, "symmetry": "B1u (∥ c)", "relative_intensity": 0, "raman_active": false, "kinetic_energy": "Ca 52%, O 47%"}, {"frequency_cm-1": 165, "symmetry": "Ag", "relative_intensity": null, "raman_active": true, "kinetic_energy": "Ca 79%, Ti 15%"}, {"frequency_cm-1": 168, "symmetry": "B2u (∥ b)", "relative_intensity": 3, "raman_active": false, "kinetic_energy": "Ca 90%"}, {"frequency_cm-1": 169, "symmetry": "B2g", "relative_intensity": null, "raman_active": true, "kinetic_energy": "O 80%"}, {"frequency_cm-1": 175, "symmetry": "Au", "relative_intensity": null, "raman_active": false, "kinetic_energy": "O 51%, Ca 41%"}, {"frequency_cm-1": 178, "symmetry": "Ag", "relative_intensity": null, "raman_active": true, "kinetic_energy": "Ca 57%, O 41%"}, {"frequency_cm-1": 179, "symmetry": "B1g", "relative_intensity": null, "raman_active": true, "kinetic_energy": "Ti 65%, Ca 29%"}, {"frequency_cm-1": 195, "symmetry": "B3g", "relative_intensity": null, "raman_active": true, "kinetic_energy": "Ca 54%, O 44%"}, {"frequency_cm-1": 204, "symmetry": "B1u (∥ c)", "relative_intensity": 41, "raman_active": false, "kinetic_energy": "Ti 62%, Ca 22%, O 16%", "motion": "stretches Ti–O"}, {"frequency_cm-1": 204, "symmetry": "B2g", "relative_intensity": null, "raman_active": true, "kinetic_energy": "O 48%, Ti 43%", "motion": "stretches Ti–O"}, {"frequency_cm-1": 205, "symmetry": "B3u (∥ a)", "relative_intensity": 33, "raman_active": false, "kinetic_energy": "Ca 67%, O 25%"}, {"frequency_cm-1": 207, "symmetry": "B2u (∥ b)", "relative_intensity": 0, "raman_active": false, "kinetic_energy": "Ca 63%, Ti 24%"}, {"frequency_cm-1": 209, "symmetry": "B1g", "relative_intensity": null, "raman_active": true, "kinetic_energy": "Ca 64%, O 30%"}, {"frequency_cm-1": 210, "symmetry": "B3u (∥ a)", "relative_intensity": 0, "raman_active": false, "kinetic_energy": "Ca 73%"}, {"frequency_cm-1": 229, "symmetry": "B1u (∥ c)", "relative_intensity": 7, "raman_active": false, "kinetic_energy": "O 74%, Ca 22%"}, {"frequency_cm-1": 236, "symmetry": "Ag", "relative_intensity": null, "raman_active": true, "kinetic_energy": "Ti 48%, O 47%"}, {"frequency_cm-1": 249, "symmetry": "B1g", "relative_intensity": null, "raman_active": true, "kinetic_energy": "Ca 63%, O 22%, Ti 15%"}, {"frequency_cm-1": 250, "symmetry": "Ag", "relative_intensity": null, "raman_active": true, "kinetic_energy": "Ca 59%, O 41%"}, {"frequency_cm-1": 253, "symmetry": "B2u (∥ b)", "relative_intensity": 29, "raman_active": false, "kinetic_energy": "Ca 73%, O 24%"}, {"frequency_cm-1": 258, "symmetry": "B2g", "relative_intensity": null, "raman_active": true, "kinetic_energy": "O 68%, Ca 28%"}, {"frequency_cm-1": 259, "symmetry": "B3u (∥ a)", "relative_intensity": 0, "raman_active": false, "kinetic_energy": "Ca 79%"}, {"frequency_cm-1": 260, "symmetry": "B3g", "relative_intensity": null, "raman_active": true, "kinetic_energy": "O 71%, Ti 16%"}, {"frequency_cm-1": 266, "symmetry": "B1u (∥ c)", "relative_intensity": 0, "raman_active": false, "kinetic_energy": "O 96%"}, {"frequency_cm-1": 281, "symmetry": "B1g", "relative_intensity": null, "raman_active": true, "kinetic_energy": "Ca 52%, Ti 36%"}, {"frequency_cm-1": 286, "symmetry": "B3u (∥ a)", "relative_intensity": 1, "raman_active": false, "kinetic_energy": "O 89%"}, {"frequency_cm-1": 290, "symmetry": "Ag", "relative_intensity": null, "raman_active": true, "kinetic_energy": "Ca 76%, O 20%"}, {"frequency_cm-1": 292, "symmetry": "Au", "relative_intensity": null, "raman_active": false, "kinetic_energy": "O 96%"}, {"frequency_cm-1": 324, "symmetry": "B2u (∥ b)", "relative_intensity": 3, "raman_active": false, "kinetic_energy": "O 88%"}, {"frequency_cm-1": 326, "symmetry": "B3g", "relative_intensity": null, "raman_active": true, "kinetic_energy": "O 90%"}, {"frequency_cm-1": 336, "symmetry": "B3u (∥ a)", "relative_intensity": 71, "raman_active": false, "kinetic_energy": "Ti 46%, O 37%, Ca 17%", "motion": "stretches Ti–O"}, {"frequency_cm-1": 339, "symmetry": "Ag", "relative_intensity": null, "raman_active": true, "kinetic_energy": "O 77%"}, {"frequency_cm-1": 355, "symmetry": "B1g", "relative_intensity": null, "raman_active": true, "kinetic_energy": "O 95%"}, {"frequency_cm-1": 359, "symmetry": "B2u (∥ b)", "relative_intensity": 2, "raman_active": false, "kinetic_energy": "O 87%"}, {"frequency_cm-1": 369, "symmetry": "Au", "relative_intensity": null, "raman_active": false, "kinetic_energy": "O 91%"}, {"frequency_cm-1": 374, "symmetry": "B2u (∥ b)", "relative_intensity": 4, "raman_active": false, "kinetic_energy": "Ti 75%, O 19%"}, {"frequency_cm-1": 419, "symmetry": "B3u (∥ a)", "relative_intensity": 9, "raman_active": false, "kinetic_energy": "O 65%, Ti 33%"}, {"frequency_cm-1": 432, "symmetry": "B3g", "relative_intensity": null, "raman_active": true, "kinetic_energy": "O 96%"}, {"frequency_cm-1": 452, "symmetry": "Ag", "relative_intensity": null, "raman_active": true, "kinetic_energy": "O 91%"}, {"frequency_cm-1": 454, "symmetry": "B1g", "relative_intensity": null, "raman_active": true, "kinetic_energy": "O 99%", "motion": "stretches Ti–O"}, {"frequency_cm-1": 460, "symmetry": "Au", "relative_intensity": null, "raman_active": false, "kinetic_energy": "Ti 83%"}, {"frequency_cm-1": 477, "symmetry": "B2u (∥ b)", "relative_intensity": 0, "raman_active": false, "kinetic_energy": "O 97%"}, {"frequency_cm-1": 480, "symmetry": "B1g", "relative_intensity": null, "raman_active": true, "kinetic_energy": "O 99%"}, {"frequency_cm-1": 483, "symmetry": "B3u (∥ a)", "relative_intensity": 1, "raman_active": false, "kinetic_energy": "Ti 58%, O 35%"}, {"frequency_cm-1": 493, "symmetry": "B3g", "relative_intensity": null, "raman_active": true, "kinetic_energy": "Ti 72%, O 17%"}, {"frequency_cm-1": 494, "symmetry": "Ag", "relative_intensity": null, "raman_active": true, "kinetic_energy": "Ti 48%, O 45%"}, {"frequency_cm-1": 511, "symmetry": "B2g", "relative_intensity": null, "raman_active": true, "kinetic_energy": "O 100%", "motion": "stretches Ti–O"}, {"frequency_cm-1": 512, "symmetry": "Ag", "relative_intensity": null, "raman_active": true, "kinetic_energy": "O 57%, Ti 40%"}, {"frequency_cm-1": 519, "symmetry": "B3u (∥ a)", "relative_intensity": 22, "raman_active": false, "kinetic_energy": "O 96%", "motion": "stretches Ti–O"}, {"frequency_cm-1": 523, "symmetry": "B1g", "relative_intensity": null, "raman_active": true, "kinetic_energy": "O 97%", "motion": "stretches Ti–O"}, {"frequency_cm-1": 523, "symmetry": "B2u (∥ b)", "relative_intensity": 0, "raman_active": false, "kinetic_energy": "O 92%", "motion": "stretches Ti–O"}, {"frequency_cm-1": 526, "symmetry": "B1u (∥ c)", "relative_intensity": 17, "raman_active": false, "kinetic_energy": "O 100%", "motion": "stretches Ti–O"}, {"frequency_cm-1": 547, "symmetry": "B2g", "relative_intensity": null, "raman_active": true, "kinetic_energy": "O 100%", "motion": "stretches Ti–O"}, {"frequency_cm-1": 553, "symmetry": "B1u (∥ c)", "relative_intensity": 14, "raman_active": false, "kinetic_energy": "O 100%", "motion": "stretches Ti–O"}, {"frequency_cm-1": 564, "symmetry": "B1g", "relative_intensity": null, "raman_active": true, "kinetic_energy": "O 100%", "motion": "stretches Ti–O"}, {"frequency_cm-1": 576, "symmetry": "B2u (∥ b)", "relative_intensity": 25, "raman_active": false, "kinetic_energy": "O 100%", "motion": "stretches Ti–O"}, {"frequency_cm-1": 668, "symmetry": "Ag", "relative_intensity": null, "raman_active": true, "kinetic_energy": "O 75%, Ti 24%", "motion": "stretches Ti–O"}, {"frequency_cm-1": 724, "symmetry": "B3u (∥ a)", "relative_intensity": 0, "raman_active": false, "kinetic_energy": "O 94%", "motion": "stretches Ti–O"}, {"frequency_cm-1": 822, "symmetry": "B2u (∥ b)", "relative_intensity": 0, "raman_active": false, "kinetic_energy": "O 100%", "motion": "stretches Ti–O"}, {"frequency_cm-1": 832, "symmetry": "B1g", "relative_intensity": null, "raman_active": true, "kinetic_energy": "O 100%", "motion": "stretches Ti–O"}]}}, "structure": {"cell": {"a": 19.218, "b": 5.489, "c": 5.41}, "sites": [["Ca", "4c", 0, 0.2415, 0.25], ["Ca", "8g", 0.1864, 0.2354, 0.25], ["Ti", "8g", 0.1002, 0.7469, 0.25], ["O", "4c", 0, 0.6717, 0.25], ["O", "8e", 0.0839, 0, 0], ["O", "8e", 0.3858, 0, 0], ["O", "8g", 0.1986, 0.8175, 0.25]], "relaxed_in": "r²SCAN", "starting_structure": "a calculated one from the Open Quantum Materials Database"}, "ground_state": {"method": "r²SCAN", "program": "dft", "energy_above_hull_meV_per_atom": 20, "magnetic_order": "none"}, "notes_on_the_results": {"notes": ["No line or strength counts as a value, since the structure is unstable.", "The Born charges, as means over directions and each element's atoms, are 2.44 for Ca, 6.41 for Ti and −2.88 for O. A line's dipole needn't follow from the mean Born charges, since their principal values run from −5.44 to −1.59 for O.", "An imaginary frequency means that in r²SCAN the crystal would distort along that vibration. Moving the atoms along the vibration at 102i cm⁻¹ would lower the space group to Cmc2_1.", "The remaining notes are on the crystal's structure and ground state.", "Another structure of this formula, one from the Materials Project in space group Cmc2_1, lies 9 meV per atom below the crystal."]}, "run_times": {"this_property": ["r²SCAN DFPT Γ-point phonons, permittivity and Born charges with their ground state (24 atoms, 75 k-points, further k-points of its own for the field's response): 96 s on 16 vCPUs (Intel Xeon)."]}}